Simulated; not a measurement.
{"film": "amorphous SiOₓ with x = 1.75", "gas": "N₂", "method": "Plane-wave PAW DFT in VASP 6.6.1, at Γ, in fixed periodic cells with one neutral molecule or atom of the gas. The learned potential PET-MAD-S 1.6, with D3, proposed the sites and paths, and chose the optimiser's steps. Any structure here was then relaxed on r²SCAN+rVV10's own forces, with a cutoff of 400 eV and VASP's standard PAW datasets for most non-metals. Those settings also gave the vibrations, and leave multiple bonds such as N₂'s about 1% too long. Energies are single points at those structures, with more accurate datasets and a cutoff of 600 eV, in r²SCAN+rVV10, rev-vdW-DF2, PBE0-D3(BJ) and r²SCAN. The last lacks long-range dispersion, and any of them may prefer another site or path than the first's. Spin is assumed to be absent. Energies have no zero-point or thermal term, unless they say so.", "cells": "The film is modelled by 5 periodic cells, with no surface, which were chosen from 12 for a low energy and a wide gap. Each was built from chosen groups, with no dangling bond, by Wooten, Winer and Weaire's bond switching on our own rough springs, at a chosen 2.2 g/cm³, so its chemistry is assumed, and a deposited film has more defects. The learned potential PET-MAD-S 1.6 then relaxed each, with or without a brief anneal, and kept whichever of 30 or more local disturbances lowered it, and r²SCAN+rVV10 relaxed it to zero stress. This case tried 5 of them, with their atoms relaxed again in VASP.", "check_against_measurements": "This case has no verdict of its own. r²SCAN+rVV10's medians, with zero-point energy, were compared with measurements by marks that were set beforehand. For He, Ne, H₂, O₂, Ar and N₂ in plain, melt-quenched amorphous SiO₂ they're 0.07 eV from silica glass's heats of solution on average, and five bind too strongly. That passes the mark of 0.1 eV, but is 64% of their mean size, so it shows little more than that they're small. SiO₂ of ordinary density that was built by bond switching does the same.", "known_errors": "These are in r²SCAN+rVV10, with percentages of the values' mean size. A case's cells scatter by 0.12 eV (33%) on average, as a standard deviation, so a median of five is itself rough. In cells of 22 films, nearly all of light elements, eight k-points, relaxing at the final settings, or single points in a second code (our DFT code) each moved the value by at most 0.006 eV (under 2%) on average, as did eight copies of the cell with one molecule, in the learned potential. A harder search from another seed found a site more than 0.05 eV lower in 1 of 30 cells, by 0.38 eV (57% of that one).", "film_alone": {"atoms_in_a_cell": {"Si": 40, "O": 70}, "density_g_per_cm3": 2.25, "median_gap_at_Γ_eV": {"r²SCAN+rVV10": 4.66, "rev-vdW-DF2": 4.25, "PBE0-D3(BJ)": 6.37, "r²SCAN": 4.71}}, "definitions": "A cell's energy of solution is that of moving one molecule or atom from the vacuum to the lowest site found in that cell, and is negative where it binds. The gas has to stay whole, with no new covalent bond, though it may bind to a metal's ion, and H₂O, NH₃, HF and H₂ to any cation. The potential relaxed it from dozens of starts in each cell, and r²SCAN+rVV10 from the lowest few of those. A real film also has rare sites that cells so small lack, which could hold the first of a gas more tightly. The gas's vibrations are harmonic, with the film held. One whose force constant is negative or under 0.05 eV/Å² is listed as soft, and is raised to that wherever it's used. The film's strain energy is that of its atoms as they stand, with the gas taken away, minus the relaxed film's. Two of the film's atoms count as bonded up to 0.33 Å beyond their covalent radii's sum, but not a metal to a metal, Si or Ge, nor two cations that only share an edge. A bond is listed as broken or made only if their distance also changes by more than 0.5 Å.", "cells_with_a_value": 5, "free_gas_in_r²SCAN+rVV10": {"bonds_Å": [1.111], "wavenumbers_per_cm": [2500]}, "median_energy_of_solution_eV": {"r²SCAN+rVV10": -0.31, "rev-vdW-DF2": -0.28, "PBE0-D3(BJ)": -0.3, "r²SCAN": -0.08}, "methods_with_dispersion_agree": {"on_the_sign": true, "spread_eV": 0.03, "as_a_percent_of_r²SCAN+rVV10's": 10}, "r²SCAN+rVV10's_median_with_the_gas's_zero-point_energy_eV": -0.29, "by_cell": {"cell 1": {"energy_above_the_free_gas_eV": {"r²SCAN+rVV10": -0.32, "rev-vdW-DF2": -0.28, "PBE0-D3(BJ)": -0.3, "r²SCAN": -0.08}, "r²SCAN+rVV10": {"zero-point_energy_above_the_free_gas's_eV": 0.02, "gas's_wavenumbers_per_cm": [40, 50, 60, 110, 110, 2490], "gas's_bonds_Å": [1.112], "nearest_contacts_Å": "N···O 3.17, N···O 3.17, N···O 3.19, N···O 3.19, N···O 3.21, N···O 3.34", "gas's_Bader_charge": -0.01, "from_its_centre_to_the_untouched_film's_nearest_atom_Å": 3.17, "film's_largest_move_Å": "O 0.03", "film's_strain_energy_eV": 0.0, "film's_bonds_changed": "none", "gas's_atoms_from_its_centre_Å": "N -0.41 0.37 0.05; N 0.41 -0.37 -0.05", "film's_atoms_within_4_Å_of_that_centre": "O -2.45 -2.02 0.42; O 2.67 1.68 -0.92; O -2.60 -0.92 -1.87; O 1.46 0.26 3.09; O 0.08 3.43 0.80; O -0.48 -3.09 1.67; O 3.52 -0.17 0.73; O 0.82 1.99 -2.91; O -1.68 1.36 -2.95; Si -1.51 -3.34 0.45; O -1.62 -1.14 3.16; O -0.66 -3.60 -0.91; Si -3.49 -1.37 -0.59; Si 3.83 0.57 -0.67; Si -0.18 3.12 2.39; Si -0.51 -2.34 3.13; Si 2.06 2.65 -2.08"}}, "cell 2": {"energy_above_the_free_gas_eV": {"r²SCAN+rVV10": -0.31, "rev-vdW-DF2": -0.3, "PBE0-D3(BJ)": -0.32, "r²SCAN": -0.1}, "r²SCAN+rVV10": {"zero-point_energy_above_the_free_gas's_eV": 0.01, "gas's_wavenumbers_per_cm": ["soft", "soft", 40, 50, 80, 2490], "gas's_bonds_Å": [1.112], "nearest_contacts_Å": "N···O 3.31, N···O 3.42, N···O 3.42, N···O 3.44, N···O 3.44, N···O 3.51", "gas's_Bader_charge": 0.0, "from_its_centre_to_the_untouched_film's_nearest_atom_Å": 3.4, "film's_largest_move_Å": "O 0.03", "film's_strain_energy_eV": 0.0, "film's_bonds_changed": "none", "gas's_atoms_from_its_centre_Å": "N 0.21 0.46 0.24; N -0.21 -0.46 -0.24", "film's_atoms_within_4_Å_of_that_centre": "O -2.69 2.05 0.38; O 3.19 0.01 -1.39; O 0.01 -0.92 3.36; O -0.57 2.44 -2.56; O -2.43 -0.23 2.64; O -2.78 1.11 -2.05; O 3.20 -1.95 0.54; O 2.96 0.90 2.26; O 2.08 2.16 -2.42; O 0.86 2.33 3.05; Si -1.26 0.03 3.74; O 1.50 -2.77 2.38"}}, "cell 3": {"energy_above_the_free_gas_eV": {"r²SCAN+rVV10": -0.26, "rev-vdW-DF2": -0.22, "PBE0-D3(BJ)": -0.25, "r²SCAN": -0.03}, "r²SCAN+rVV10": {"zero-point_energy_above_the_free_gas's_eV": 0.02, "gas's_wavenumbers_per_cm": ["soft", 50, 90, 100, 110, 2490], "gas's_bonds_Å": [1.112], "nearest_contacts_Å": "N···O 3.08, N···O 3.09, N···O 3.14, N···O 3.18, N···O 3.23, N···O 3.29", "gas's_Bader_charge": -0.01, "from_its_centre_to_the_untouched_film's_nearest_atom_Å": 3.05, "film's_largest_move_Å": "O 0.13", "film's_strain_energy_eV": 0.01, "film's_bonds_changed": "none", "gas's_atoms_from_its_centre_Å": "N 0.23 0.49 0.13; N -0.23 -0.49 -0.13", "film's_atoms_within_4_Å_of_that_centre": "O -2.61 1.68 0.50; O -0.40 0.92 -3.10; O 1.19 -2.52 1.81; O 1.58 -2.09 -2.05; O -1.12 -1.62 2.76; O -1.54 2.78 -1.57; O -3.13 -0.78 1.55; O 2.30 0.21 2.81; O 2.84 2.04 1.07; Si -3.14 0.84 1.78; O 2.96 1.70 -1.50; Si 0.35 -2.10 3.16; Si -0.58 2.52 -2.81; Si -2.38 3.12 -0.23"}}, "cell 4": {"energy_above_the_free_gas_eV": {"r²SCAN+rVV10": -0.29, "rev-vdW-DF2": -0.26, "PBE0-D3(BJ)": -0.29, "r²SCAN": -0.07}, "r²SCAN+rVV10": {"zero-point_energy_above_the_free_gas's_eV": 0.02, "gas's_wavenumbers_per_cm": [40, 60, 80, 90, 130, 2490], "gas's_bonds_Å": [1.112], "nearest_contacts_Å": "N···O 3.11, N···O 3.11, N···O 3.14, N···O 3.17, N···O 3.23, N···O 3.30", "gas's_Bader_charge": -0.01, "from_its_centre_to_the_untouched_film's_nearest_atom_Å": 3.23, "film's_largest_move_Å": "O 0.03", "film's_strain_energy_eV": 0.0, "film's_bonds_changed": "none", "gas's_atoms_from_its_centre_Å": "N 0.20 0.46 -0.23; N -0.20 -0.46 0.23", "film's_atoms_within_4_Å_of_that_centre": "O 2.51 -1.71 1.12; O -2.26 0.70 2.35; O 3.30 0.52 -0.17; O -2.02 2.21 -1.62; O -1.42 -2.47 -1.98; O -1.09 0.39 -3.28; O -0.85 2.86 2.01; O -3.07 -0.29 -1.89; Si -2.43 1.01 -2.63; Si 3.77 -0.88 0.51; Si -2.37 2.30 2.10; O 1.55 0.47 -3.57; O 0.58 3.61 -1.59"}}, "cell 5": {"energy_above_the_free_gas_eV": {"r²SCAN+rVV10": -0.31, "rev-vdW-DF2": -0.33, "PBE0-D3(BJ)": -0.32, "r²SCAN": -0.1}, "r²SCAN+rVV10": {"zero-point_energy_above_the_free_gas's_eV": 0.02, "gas's_wavenumbers_per_cm": [40, 50, 60, 80, 100, 2490], "gas's_bonds_Å": [1.112], "nearest_contacts_Å": "N···O 3.22, N···O 3.27, N···O 3.31, N···O 3.32, N···O 3.37, N···Si 3.46", "gas's_Bader_charge": 0.0, "from_its_centre_to_the_untouched_film's_nearest_atom_Å": 3.39, "film's_largest_move_Å": "O 0.04", "film's_strain_energy_eV": 0.0, "film's_bonds_changed": "none", "gas's_atoms_from_its_centre_Å": "N 0.28 -0.36 0.32; N -0.28 0.36 -0.32", "film's_atoms_within_4_Å_of_that_centre": "O 0.96 2.95 1.33; O -1.61 -2.28 2.09; O 2.65 2.31 -0.56; O -3.56 -0.04 -0.03; O 1.64 -1.39 -2.92; O 0.09 0.69 -3.56; O 2.41 -2.96 0.58; O 0.07 -3.85 -0.50; O 3.77 -0.94 0.22; Si -0.19 -2.92 2.60; Si 1.04 -3.78 0.80"}}}, "run_times": ["r²SCAN+rVV10 relaxation and vibrations of the free gas, in VASP (2 atoms): 443 s on 16 vCPUs (Intel Xeon).", "single points in r²SCAN+rVV10, then rev-vdW-DF2, then r²SCAN, then PBE0-D3(BJ), in VASP, 16 runs (2 to 112 atoms): 156 to 1,757 s each on 16 vCPUs (AMD EPYC, Intel Xeon).", "r²SCAN+rVV10 relaxation of the film alone, in VASP, 8 runs (110 atoms): 211 to 764 s each on 16 vCPUs (AMD EPYC, Intel Xeon).", "the search for sites and paths with the learned potential PET-MAD-S 1.6, 5 runs (112 atoms): 1,887 to 5,217 s each on 16 vCPUs (AMD EPYC, Intel Xeon).", "r²SCAN+rVV10 relaxation of the gas at a site, in VASP, 19 runs (112 atoms): 215 to 968 s each on 16 vCPUs (AMD EPYC, Intel Xeon).", "r²SCAN+rVV10 search for the saddle at a top, in VASP, 11 runs (112 atoms): 459 to 980 s each on 16 vCPUs (AMD EPYC, Intel Xeon).", "r²SCAN+rVV10 relaxations from both sides of the highest top, in VASP, 5 runs (112 atoms): 1,572 to 2,542 s each on 16 vCPUs (AMD EPYC, Intel Xeon).", "single points in r²SCAN+rVV10, in VASP, 10 runs (110 atoms): 217 to 412 s each on 16 vCPUs (AMD EPYC, Intel Xeon).", "r²SCAN+rVV10 vibrations of the gas in the held film, in VASP, 10 runs (112 atoms): 781 to 1,951 s each on 16 vCPUs (AMD EPYC, Intel Xeon)."]}